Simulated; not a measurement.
{"formula": "Hf2CrPd", "space_group": "P4/mmm", "property": "relaxed structure and formation energy", "method": {"name": "r²SCAN", "program": "our DFT code", "known_error": "On magnetic metals in our tests, it missed measured formation enthalpies by 0.08 eV per atom and volumes by 2% on average. Its competing phases and elements may have used any of our builds. Put on one zero, their energies agreed within 0.13 meV per atom in nine of ten, but about one magnetic run in fifty ended in another state."}, "notes": ["A learned potential took the relaxation's first steps, and DFT finished it. No distortion of lower symmetry was looked for, except any that an order of spins or orbitals brings, so the crystal may be unstable against one.", "The values with spin–orbit coupling rest on a further run, with no atom moved and the spins started along c. All the others leave it out.", "The hull is built from a list of measured and predicted phases of these elements, in the same method. Most of those were relaxed by a learned potential and then loosely by DFT, which in a few left the potential's cell as it was.", "In our tests the cohesive energies of 22 transition metals missed by 0.4 eV per atom on average, and a compound carries its elements' errors in proportion.", "The states at the Fermi level are averaged over about 0.1 eV.", "Our list of phases has no other structure of this formula, so none was compared.", "r²SCAN puts the magnetic metals Cr, Fe and Co too low in energy beside many of their compounds, so one that has been made can seem unstable, most of all where that element is among its competing phases. In our tests, the formation energies of CoSb, Co₂P, Zr₂Co, HfCo₂, FeGe, FeSi and Cr₃Si lay about 0.1 to 0.2 eV per atom above measured ones, but those of Pt's alloys with Cr or Fe (CrPt₃, FePt, FePt₃ and Fe₃Pt) lay about as far below.", "r²SCAN can give a metal moments that are too large, or that the real one lacks, and can choose the wrong order."], "values": {"formation_energy_eV_per_atom": -0.289, "energy_above_hull_meV_per_atom": 97, "cohesive_energy_eV_per_atom": 5.37, "band_gap_eV": 0.0, "states_at_fermi_level_per_eV_per_atom": 0.67, "unenhanced_sommerfeld_coefficient_mJ_per_K2_per_mol_of_atoms": 1.57, "density_g_per_cm3": 12.32, "volume_Å3_per_atom": 17.37, "magnetic_order": "ferromagnetic", "kind_of_order_is_decided_in_this_method": true, "net_moment_μB_per_formula_unit": 1.09, "formation_energy_with_spin_orbit_eV_per_atom": -0.294, "band_gap_with_spin_orbit_eV": 0.0, "states_at_fermi_level_with_spin_orbit_per_eV_per_atom": 0.67, "dimensions_of_bonding": 3, "is_polar": false, "nearest_neighbours_Å": {"Hf–Cr": 2.79, "Hf–Pd": 2.87}, "neighbours": {"Hf": "4 Cr at 2.79 Å, 4 Pd at 2.87 Å and 6 Hf (5 at 3.22 and 1 at 3.50 Å)", "Cr": "8 Hf at 2.79 Å and 4 Cr at 3.22 Å", "Pd": "8 Hf at 2.87 Å and 4 Pd at 3.22 Å"}, "shortest_distances_of_other_pairs_Å": {"Cr–Pd": 3.36}, "lowest_mixture_of_other_formulas": [{"formula": "Hf2Pd", "space_group": "I4/mmm", "share_of_atoms": 0.75, "formation_energy_eV_per_atom": -0.514, "structure_is_from": "the Materials Project"}, {"formula": "Cr", "share_of_atoms": 0.25}], "energy_above_that_mixture_meV_per_atom": 97}, "structure": {"cell": {"a": 3.216, "c": 6.716}, "sites": [["Hf", "2g", 0, 0, 0.2394], ["Cr", "1c", 0.5, 0.5, 0], ["Pd", "1d", 0.5, 0.5, 0.5]], "relaxed_in": "r²SCAN", "before_relaxation": {"source": "a calculated one from the Alexandria database", "space_group": "P4/mmm", "cell": {"a": 3.237, "c": 6.619}, "sites": [["Hf", "2g", 0, 0, 0.2332], ["Cr", "1c", 0.5, 0.5, 0], ["Pd", "1d", 0.5, 0.5, 0.5]]}}, "repeats": [{"of": "relaxation and ground state", "report": ["VASP relaxed Hf₂CrPd again in r²SCAN, from our DFT code's structure but with its own starting spins, with VASP's own PAW files and energies of the elements. Our DFT code's values are in brackets.", "It has space group P4/mmm, with a = 3.214 Å (3.216 Å), c = 6.693 Å (6.716 Å), and no atom shifted by more than 0.002 Å within the cell.", "Formation energy: −0.301 eV per atom (−0.289).", "Volume: 17.29 Å³ per atom (17.37).", "Gap: 0.00 eV (0.00).", "Net moment: 1.04 μB per formula unit (1.09).", "Largest site moment: 1.66 μB (1.71).", "Magnetism: ferromagnetic, with a net moment of 1.04 μB per formula unit (μ₀M = 0.175 T). The moments within atomic spheres, whose radii are about 0.4 of each atom's shortest bond and so grow with it, are Hf −0.20, Cr 1.66 μB.", "This is the lowest state found from 13 collinear starts. On the structure relaxed from parallel spins, rougher runs with fewer k-points give the states these energies in meV per Cr, by the share of Cr–Cr pairs that are opposed: parallel, 0; none at 3.22 Å, none at 4.55 Å and all at 6.68 Å, +5.8; 1/4 at 3.22 Å, half at 4.55 Å and none at 6.68 Å, +67; half at 3.22 Å, all at 4.55 Å and all at 6.68 Å (1.2 μB on Cr), +77; all at 3.22 Å, none at 4.55 Å and all at 6.68 Å (0.9 μB on Cr), +142. With the full k-points, and relaxed only where that promised a gain, the best other state lies 7.0 meV per Cr higher. The list leaves out further states, from +79 up."], "run_times": {"this_calculation": ["The learned potential PET-OMat, finite-difference Hessian to precondition DFT's relaxation, 7 runs: from 7 s (4 atoms) to 15 s (8 atoms) on 4 vCPUs, summing to 71 s."]}}], "notes_on_the_results": {"notes": ["The formation energy is relative to hcp Hf, antiferromagnetic bcc Cr and fcc Pd (ferromagnetic in r²SCAN, unlike the real metal; the moments lower that metal by about 10 meV per Pd atom)."]}, "run_times": {"relaxation_and_ground_state": ["The learned potential PET-OMat, first guess at the structure, which DFT may not use (4 atoms): 9 s on 4 vCPUs (AMD EPYC).", "Our DFT code, r²SCAN single point, 12 runs: from 7 s (4 atoms, 128 k-points, spin-polarised) to 41 s (8 atoms, 676 k-points, spin-polarised) on 4 vCPUs, summing to 3.9 min.", "Our DFT code, r²SCAN single point, 4 runs (spin-polarised): from 20 s to 34 s (both of those: 16 atoms, 128 k-points, light settings) on 16 vCPUs (AMD EPYC), summing to 1.8 min.", "Our DFT code, r²SCAN relaxation, 3 runs: from 9 s (8 atoms, 256 k-points, 2 steps) to 26 s (4 atoms, 512 k-points, spin-polarised, 7 steps) on 4 vCPUs, summing to 46 s.", "Our DFT code, r²SCAN relaxation, 6 runs (spin-polarised): from 13 s (8 atoms, 256 k-points, 6 steps) to 55 s (8 atoms, 676 k-points, 5 steps) on 16 vCPUs, summing to 2.7 min.", "Our DFT code, r²SCAN single point, 3 runs (spin-polarised, light settings): from 17 s (4 atoms, 384 k-points) to 34 s (8 atoms, 256 k-points) on 4 vCPUs, summing to 69 s.", "Our DFT code, r²SCAN relaxation, 2 runs (8 atoms, 256 k-points, spin-polarised, 10 steps): 90 to 93 s each on 16 vCPUs (AMD EPYC).", "Our DFT code, r²SCAN single point with band energies (4 atoms, 3,072 k-points, bands at 277 k-points, spin-polarised): 17 s on 16 vCPUs (AMD EPYC).", "Our DFT code, r²SCAN single point with density of states (4 atoms, 2,000 k-points, spin-polarised): 28 s on 4 vCPUs (AMD EPYC).", "Our DFT code, r²SCAN+SOC single point with density of states (4 atoms, 2,000 k-points): 28 s on 16 vCPUs (AMD EPYC).", "Together these used 2.6 vCPU-hours."]}}